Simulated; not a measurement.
{"formula": "C4H8CuN2O6", "space_group": "P2_1/c", "property": "band gap and magnetic moments under pressure", "method": {"name": "r²SCAN+rVV10, from cells of slightly less and more volume with the shape and atoms relaxed, at 0 K", "program": "dft", "known_error": "In our tests of r²SCAN on nine mostly stiff crystals without moments, the gap's dE/d ln V was on average 1.0 eV from the measured one and its dE/dP 7 meV per GPa, though a soft crystal's error per GPa can be many times that, and those tests say nothing of a magnet's slopes."}, "notes": ["Its molecules, chains or layers are only weakly bound to one another, so the modulus, and any slope per GPa, is rough.", "The remaining notes are on the crystal's structure and ground state.", "r²SCAN binds monovalent Cu in oxides too weakly against divalent Cu and the metal, by about 0.1 eV for each Cu atom in our test against measurement. So it makes Cu₂O unstable against CuO and Cu, though the real one is stable.", "Without a U, the gap in r²SCAN+rVV10 of a compound with moments on an open d shell can be several times too narrow.", "r²SCAN+rVV10 can choose the wrong magnetic order, or give one to a crystal that really has none."], "caution": "Some of these results are doubtful; see the notes after them.", "structure": {"cell": {"a": 7.595, "b": 7.839, "c": 7.84, "beta": 112.84}, "sites": [["N", "4e", 0.3695, 0.0905, 0.7575], ["H", "4e", 0.0945, 0.7237, 0.8204], ["H", "4e", 0.2645, 0.1342, 0.6393], ["H", "4e", 0.3369, 0.0357, 0.8599], ["H", "4e", 0.4243, 0.6846, 0.8245], ["Cu", "2a", 0, 0, 0], ["C", "4e", 0.0129, 0.2054, 0.293], ["C", "4e", 0.4493, 0.623, 0.7096], ["O", "4e", 0.076, 0.2305, 0.9531], ["O", "4e", 0.0705, 0.0642, 0.2589], ["O", "4e", 0.3141, 0.5883, 0.5622]], "relaxed_in": "r²SCAN+rVV10", "starting_structure": "a measured one from the Crystallography Open Database"}, "values": {"gap_slope_with_pressure_meV_per_GPa": null, "gap_slope_with_log_volume_eV": null, "least_direct_gap_slope_with_log_volume_eV": null, "log_moment_slope_with_log_volume": -0.03, "hydrostatic_bulk_modulus_GPa": 17.0}, "ground_state": {"method": "r²SCAN+rVV10", "program": "dft", "energy_above_hull_meV_per_atom": 155, "band_gap_eV": 1.52, "magnetic_order": "antiferromagnetic"}, "notes_on_the_results": {"notes": ["With 2% less and more volume (steps of 0.02 in ln V), and the shape and atoms relaxed, in the same magnetic order, the pressure changes by +0.34 and −0.34 GPa, which is a bulk modulus of 17.0 GPa. Each 1% of volume changes a by 0.69%, b by 0.20% and c by 0.42%, and the angles too.", "The r²SCAN+rVV10 gap changes by +6 meV when squeezed and by +6 meV when stretched. Those make no single slope. The squeezed side alone gives a dE/d ln V of −0.29 eV and the stretched side 0.29, and neither counts as a result.", "The least direct gap changes by +6 meV when squeezed and by +6 meV when stretched. Those make no single slope. The squeezed side alone gives a dE/d ln V of −0.29 eV and the stretched side 0.29, and neither counts as a result.", "The integral of the spin density's size, which is 0.05 μB per atom, changes by +0.08% when squeezed and by −0.05% when stretched, so d ln m/d ln V is −0.03."]}, "run_times": {"this_property": ["r²SCAN+rVV10 relaxation in a fixed cell, 9 runs (42 atoms, 90 k-points, spin-polarised): from 60 s (4 steps) to 3.0 min (5 steps) on 16 vCPUs, summing to 18 min.", "r²SCAN+rVV10 single point with band energies, 3 runs (42 atoms, 90 k-points, bands at 48 k-points, spin-polarised): 33 s to 1.9 min each on 16 vCPUs, summing to 3.1 min.", "Together these used 5.5 vCPU-hours."]}}